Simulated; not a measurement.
{"formula": "La2Mo3O12", "space_group": "C2/c", "property": "electric field gradients and quadrupole couplings", "method": {"name": "r²SCAN", "program": "dft", "known_error": "In our tests on 74 crystals, 83 quadrupole couplings of various elements lay typically 10% from the measured ones, and within 25% four times in five, though small ones can be far off."}, "notes": ["The gradients are for atoms at rest. Vzz is the tensor's principal value of largest size. A coupling is the size of eQVzz/h, for the isotope's tabulated quadrupole moment Q (Stone, IAEA, INDC(NDS)-0833, 2021). A site's number counts its element's sites in the structure's order.", "The remaining notes are on the crystal's structure and ground state.", "In a wide-gap oxide of Ti, V, Nb, Ta, Mo or W, the gap in r²SCAN is typically 0 to 15% below the measured edge of absorption, by our tests."], "structure": {"cell": {"a": 7.594, "b": 11.909, "c": 12.035, "beta": 108.26}, "sites": [["La", "8f", 0.1706, 0.1236, 0.0908], ["Mo", "4e", 0, 0.8751, 0.25], ["Mo", "8f", 0.1656, 0.3708, 0.5746], ["O", "8f", 0.0169, 0.447, 0.9007], ["O", "8f", 0.0621, 0.2748, 0.4616], ["O", "8f", 0.1203, 0.2036, 0.8797], ["O", "8f", 0.157, 0.0442, 0.4576], ["O", "8f", 0.1622, 0.0385, 0.7168], ["O", "8f", 0.232, 0.1978, 0.291]], "relaxed_in": "r²SCAN", "starting_structure": "a calculated one from the Materials Project"}, "values": {"sites": {"La": {"Vzz_1e21_V_per_m2": -7.31, "asymmetry": 0.36, "Vzz_axis": "at 31° to its shortest bond (to O)", "isotope": "139La", "quadrupole_coupling_size_MHz": 36.4, "highest_NQR_line_MHz": 7.7}, "Mo1": {"Vzz_1e21_V_per_m2": -6.32, "asymmetry": 0.36, "isotope": "95Mo", "quadrupole_coupling_size_MHz": 3.36, "highest_NQR_line_MHz": 0.985}, "Mo2": {"Vzz_1e21_V_per_m2": 7.55, "asymmetry": 0.5, "isotope": "95Mo", "quadrupole_coupling_size_MHz": 4.02, "highest_NQR_line_MHz": 1.15}, "O1": {"Vzz_1e21_V_per_m2": 2.12, "asymmetry": 0.71, "isotope": "17O", "quadrupole_coupling_size_MHz": 1.31, "highest_NQR_line_MHz": 0.365}, "O2": {"Vzz_1e21_V_per_m2": 2.72, "asymmetry": 0.18, "isotope": "17O", "quadrupole_coupling_size_MHz": 1.68, "highest_NQR_line_MHz": 0.501}, "O3": {"Vzz_1e21_V_per_m2": 3.27, "asymmetry": 0.7, "isotope": "17O", "quadrupole_coupling_size_MHz": 2.03, "highest_NQR_line_MHz": 0.564}, "O4": {"Vzz_1e21_V_per_m2": 3.52, "asymmetry": 0.36, "isotope": "17O", "quadrupole_coupling_size_MHz": 2.18, "highest_NQR_line_MHz": 0.637}, "O5": {"Vzz_1e21_V_per_m2": 2.17, "asymmetry": 0.33, "isotope": "17O", "quadrupole_coupling_size_MHz": 1.34, "highest_NQR_line_MHz": 0.395}, "O6": {"Vzz_1e21_V_per_m2": 2.27, "asymmetry": 0.72, "isotope": "17O", "quadrupole_coupling_size_MHz": 1.4, "highest_NQR_line_MHz": 0.389}}}, "ground_state": {"method": "r²SCAN", "program": "dft", "energy_above_hull_meV_per_atom": 0, "magnetic_order": "none"}, "run_times": {"this_property": ["r²SCAN single point with electric field gradients (34 atoms, 75 k-points): 17 s on 16 vCPUs (AMD EPYC)."]}}